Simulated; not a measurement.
{"material": "amorphous SiO₂/largely crystalline HfO₂ with an oxide layer of 75% Pb and 25% Cs", "family": "dipole layers between amorphous silica and largely crystalline hafnia", "design": {"dopant": "Cs", "codopant": "Pb", "share": 75}, "added_cations_1e14_per_cm2": {"Cs": 1.81, "Pb": 5.44}, "method": "Learned potentials made this structure. NEP89 quenched the two films, and PET-MAD relaxed them, and then, with every mass set to 25 u, melted the middle of the stack at 5000 K, held it at 3200 K for 4.5 ps, cooled it to 1400 K in 9 ps and then to 100 K, and relaxed it. r²SCAN at 500 eV (PAW, Γ point, dipole correction) then relaxed it for up to 12 steps, towards 0.12 eV/Å. Atoms tagged 0 stayed where the potentials put them, and those tagged 2 moved as one body. The undoped stacks' and crystalline oxides' values were calculated beforehand in the DFT code, with the same PAW files. A threshold shift is the vacuum step of a blank, which is the same stack with a layer of HfO₂, less this stack's.", "check_against_measurements": "This method missed its check: for six elements, differences between mean shifts were 0.32 V off, where 0.25 was allowed and predicting no change gives 0.44. That supports a large change's direction, and not its size. The other quantities are unchecked. No measured shift was compared for Cs. No measured shift was compared for Pb.", "limits": "There is no silicon channel, gate metal or fixed charge, and the layer was put at the interface by hand. The potentials have no explicit long-range electrostatics. PET-MAD's energies favour large dipoles more than r²SCAN's do, so it probably exaggerates differences between layers. The slab's free faces can set its gap. The melt's height is fixed by an assumed volume for each oxide, which the added thickness mostly repeats.", "note": "This is one small glass. Its step scatters from glass to glass by 0.6 to 1.2 V, depending on the layer, so only the mean of many is a prediction. A state's shares are as the DFT code divides it among the atoms, and another division would give other shares.", "zero_of_the_shifts": "The blank only adds HfO₂ to HfO₂, which should shift nothing, yet its vacuum step lies 0.26 ± 0.05 V from that of the stack with no layer, for an unknown cause. So the zero of these shifts is unsure by about that much, and those from the blank were mostly more negative than the measured ones.", "threshold_shift_of_all_cells_V": {"mean": -1.32, "standard_error": 0.08, "cells": 127, "mean_from_the_stack_with_no_layer": -1.052}, "r2SCAN": {"vacuum_step_hafnia_less_silica_eV": -0.212, "slab_gap_eV": 3.806, "highest_filled_state_shares": {"Si": 0.01, "O": 0.81, "Hf": 0.04, "Cs": 0.0, "Pb": 0.15}, "lowest_empty_state_shares": {"Si": 0.09, "O": 0.49, "Hf": 0.04, "Cs": 0.02, "Pb": 0.37}, "threshold_shift_V": -1.809, "largest_force_left_eV_per_angstrom": 0.162, "dopants": {"Cs": {"effective_coordination_number": 6.83, "oxygen_bond_angstrom": 3.2, "share_of_its_oxygens_on_Si": 0.93, "share_of_its_oxygens_on_Hf": 0.14}, "Pb": {"effective_coordination_number": 3.32, "oxygen_bond_angstrom": 2.336, "share_of_its_oxygens_on_Si": 0.61, "share_of_its_oxygens_on_Hf": 0.61}}, "Si_O_Si_bridges": 42, "oxygens_on_one_Si": 12, "O_O_bonds": 0}, "structure_from_the_learned_potentials": {"cell_angstrom": [10.5, 10.5, 30.0], "elements": "Si O O Si O O Si O O O O O O O O O O O Si Si O Si O O O O Si Si O O Si O O Si Si O Si O Si Si O O O O Si Si O O O O O O O Si Si O O O Si Si Si O O Si O O O Si O O O Si O Hf Hf O Hf O O O Hf O O Hf O O O O O O Hf Hf Hf O O O O Hf O Hf Hf O O Hf Hf O O Hf O Hf Hf O Hf O Hf O Hf O O O O O Hf O O Hf O O O Hf O O O O O O O O O O O Hf O Hf O Cs O Pb O Cs O O Pb Pb Pb O Pb Pb O", "tags": "110110010111001001101111011001000100010100000111100100100011011010001010111222122112212221121211222211121221122221121111221122121121211221221112111111111111111", "positions_angstrom": [[2.662, 10.008, 11.194], [3.306, 6.671, 10.002], [6.627, 9.704, 5.566], [10.173, 0.142, 10.782], [9.131, 6.045, 11.922], [6.718, 4.893, 7.76], [4.509, 2.993, 8.473], [5.878, 2.962, 9.389], [7.6, 8.615, 7.857], [2.816, 0.778, 12.179], [3.57, 6.19, 12.644], [7.564, 9.491, 13.271], [5.556, 5.339, 5.422], [1.045, 4.351, 6.083], [3.916, 9.954, 10.106], [8.348, 3.036, 8.423], [1.243, 9.675, 5.696], [7.62, 4.873, 10.196], [10.442, 6.594, 12.752], [0.204, 8.68, 6.473], [2.812, 8.566, 11.897], [9.206, 9.487, 13.47], [4.88, 9.167, 18.992], [10.008, 8.136, 13.061], [4.457, 6.346, 7.542], [9.134, 9.641, 9.97], [2.738, 6.958, 11.522], [7.862, 9.688, 6.642], [9.864, 2.401, 6.386], [10.173, 4.441, 10.159], [4.021, 10.445, 8.582], [7.293, 3.114, 5.974], [2.915, 6.08, 5.449], [0.476, 3.035, 9.992], [3.371, 5.82, 8.605], [4.822, 3.277, 6.893], [7.117, 3.914, 9.003], [6.863, 8.338, 15.485], [1.555, 5.878, 6.339], [9.085, 5.614, 10.374], [3.652, 4.265, 9.022], [3.831, 10.454, 5.462], [1.917, 5.953, 7.92], [3.85, 1.557, 8.672], [6.113, 4.17, 6.421], [2.527, 2.437, 12.407], [4.992, 9.947, 14.019], [4.509, 3.709, 17.1], [1.738, 2.685, 13.777], [1.891, 1.73, 6.315], [5.171, 9.845, 7.6], [1.696, 2.931, 11.049], [8.015, 0.734, 7.131], [0.844, 2.901, 6.819], [5.822, 4.664, 17.057], [9.223, 9.119, 5.964], [2.683, 10.059, 7.747], [0.941, 3.118, 8.433], [9.178, 8.491, 8.808], [6.445, 9.588, 14.522], [2.395, 0.167, 6.26], [1.153, 6.602, 11.646], [7.303, 3.974, 17.029], [8.362, 2.306, 6.952], [1.189, 10.118, 10.527], [4.749, 7.971, 5.543], [0.517, 7.113, 6.081], [4.431, 6.442, 5.928], [9.202, 6.956, 9.395], [0.293, 8.938, 8.08], [10.054, 1.684, 10.258], [5.069, 9.499, 6.001], [8.133, 2.498, 19.482], [6.507, 1.993, 20.509], [9.105, 0.568, 19.318], [3.819, 9.154, 22.758], [4.937, 7.406, 23.047], [6.302, 0.403, 24.52], [5.741, 5.676, 15.796], [3.818, 5.66, 22.759], [4.934, 0.405, 23.044], [10.051, 3.82, 16.809], [7.654, 7.581, 20.362], [7.6, 9.148, 24.148], [3.819, 2.157, 22.757], [10.184, 9.152, 19.038], [9.07, 5.652, 22.759], [6.346, 2.149, 22.561], [8.744, 0.399, 24.57], [2.59, 3.864, 20.796], [1.475, 5.618, 20.375], [2.352, 9.153, 24.152], [1.397, 2.15, 20.42], [3.495, 3.907, 24.571], [6.866, 0.281, 15.612], [5.461, 3.935, 20.798], [8.744, 3.897, 24.569], [4.934, 3.908, 23.045], [8.749, 7.401, 24.576], [7.597, 2.148, 24.146], [3.959, 0.491, 18.913], [8.205, 5.328, 19.504], [0.072, 2.082, 18.957], [2.349, 2.155, 24.147], [6.364, 9.188, 20.349], [1.053, 3.905, 24.521], [9.071, 9.148, 22.758], [1.102, 9.11, 20.482], [5.331, 1.996, 18.915], [10.188, 7.4, 23.05], [10.184, 3.9, 23.046], [1.1, 9.144, 22.568], [7.6, 5.65, 24.148], [3.655, 0.208, 16.986], [9.25, 7.196, 19.173], [3.501, 7.407, 24.578], [3.986, 3.788, 19.167], [5.216, 7.352, 20.918], [7.666, 0.326, 20.781], [5.117, 0.415, 20.922], [6.348, 9.147, 22.564], [6.307, 7.401, 24.521], [8.198, 9.507, 16.718], [2.829, 5.367, 18.831], [6.303, 3.904, 24.519], [2.349, 5.656, 24.151], [10.448, 0.454, 20.96], [1.096, 2.149, 22.563], [0.028, 3.931, 20.762], [9.531, 3.889, 18.798], [6.347, 5.65, 22.563], [10.447, 7.313, 20.946], [1.097, 5.649, 22.565], [2.303, 7.604, 19.969], [2.765, 2.248, 18.87], [3.495, 0.406, 24.57], [9.069, 2.148, 22.755], [5.58, 5.474, 18.556], [1.058, 7.4, 24.526], [1.054, 0.405, 24.52], [0.142, 5.719, 18.826], [6.464, 5.84, 20.42], [2.366, 0.147, 20.155], [10.185, 0.399, 23.046], [4.025, 3.074, 12.41], [6.179, 0.941, 11.58], [0.241, 5.79, 14.086], [4.655, 1.429, 15.548], [8.724, 7.536, 17.24], [2.173, 9.153, 14.863], [9.011, 0.792, 17.261], [9.742, 0.095, 12.355], [1.394, 4.347, 15.406], [3.681, 7.372, 18.155], [8.613, 2.434, 15.786], [9.498, 9.749, 15.021], [7.939, 6.256, 15.485], [5.151, 4.837, 13.023], [7.539, 9.663, 18.615]]}, "structure_after_r2SCAN": {"cell_angstrom": [10.5, 10.5, 30.0], "elements": "Si O O Si O O Si O O O O O O O O O O O Si Si O Si O O O O Si Si O O Si O O Si Si O Si O Si Si O O O O Si Si O O O O O O O Si Si O O O Si Si Si O O Si O O O Si O O O Si O Hf Hf O Hf O O O Hf O O Hf O O O O O O Hf Hf Hf O O O O Hf O Hf Hf O O Hf Hf O O Hf O Hf Hf O Hf O Hf O Hf O O O O O Hf O O Hf O O O Hf O O O O O O O O O O O Hf O Hf O Cs O Pb O Cs O O Pb Pb Pb O Pb Pb O", "tags": "110110010111001001101111011001000100010100000111100100100011011010001010111222122112212221121211222211121221122221121111221122121121211221221112111111111111111", "positions_angstrom": [[2.655, 10.022, 11.168], [3.428, 6.699, 9.963], [6.627, 9.704, 5.566], [10.212, 0.194, 10.666], [9.228, 5.997, 11.895], [6.718, 4.893, 7.76], [4.509, 2.993, 8.473], [5.879, 2.961, 9.381], [7.6, 8.615, 7.857], [2.8, 0.76, 12.196], [3.745, 6.313, 12.646], [7.787, 9.158, 12.927], [5.556, 5.339, 5.422], [1.045, 4.351, 6.083], [3.934, 9.964, 10.104], [8.348, 3.036, 8.423], [1.243, 9.675, 5.696], [7.628, 4.882, 10.183], [10.62, 6.573, 12.564], [0.204, 8.68, 6.473], [2.716, 8.551, 11.808], [9.402, 9.338, 13.126], [5.59, 8.903, 18.415], [10.332, 8.171, 12.506], [4.457, 6.346, 7.542], [9.143, 9.686, 9.901], [2.863, 6.941, 11.488], [7.862, 9.688, 6.642], [9.864, 2.401, 6.386], [10.176, 4.449, 10.096], [4.021, 10.445, 8.582], [7.293, 3.114, 5.974], [2.915, 6.08, 5.449], [0.48, 3.048, 9.978], [3.371, 5.82, 8.605], [4.822, 3.277, 6.893], [7.117, 3.914, 9.003], [7.149, 7.977, 15.15], [1.555, 5.878, 6.339], [9.094, 5.609, 10.344], [3.652, 4.265, 9.022], [3.831, 10.454, 5.462], [1.917, 5.953, 7.92], [3.85, 1.557, 8.672], [6.113, 4.17, 6.421], [2.495, 2.426, 12.404], [5.213, 9.525, 13.662], [4.844, 3.328, 16.565], [1.553, 2.669, 13.683], [1.891, 1.73, 6.315], [5.171, 9.845, 7.6], [1.704, 2.902, 11.01], [8.015, 0.734, 7.131], [0.844, 2.901, 6.819], [6.062, 4.371, 16.374], [9.223, 9.119, 5.964], [2.683, 10.059, 7.747], [0.941, 3.118, 8.433], [9.179, 8.495, 8.796], [6.664, 9.201, 14.184], [2.395, 0.167, 6.26], [1.345, 6.341, 11.523], [7.54, 3.752, 16.112], [8.362, 2.306, 6.952], [1.234, 10.217, 10.402], [4.749, 7.971, 5.543], [0.517, 7.113, 6.081], [4.431, 6.442, 5.928], [9.203, 6.966, 9.384], [0.293, 8.938, 8.08], [10.022, 1.726, 10.172], [5.069, 9.499, 6.001], [8.688, 2.244, 18.954], [7.064, 1.709, 19.956], [9.701, 0.254, 18.791], [4.421, 8.851, 22.214], [5.539, 7.103, 22.503], [6.904, 0.1, 23.976], [5.721, 5.418, 15.185], [4.42, 5.356, 22.215], [5.536, 0.102, 22.501], [10.362, 3.597, 16.329], [8.243, 7.2, 19.966], [8.202, 8.845, 23.604], [4.421, 1.854, 22.213], [10.87, 8.867, 18.453], [9.672, 5.349, 22.215], [6.948, 1.846, 22.017], [9.346, 0.096, 24.026], [3.137, 3.579, 20.258], [2.04, 5.366, 19.823], [2.954, 8.85, 23.608], [1.962, 1.832, 19.883], [4.097, 3.603, 24.027], [7.116, -0.067, 15.22], [6.02, 3.637, 20.252], [9.346, 3.594, 24.025], [5.536, 3.604, 22.501], [9.351, 7.097, 24.032], [8.199, 1.845, 23.602], [4.538, 0.168, 18.447], [8.691, 5.058, 18.832], [0.637, 1.784, 18.4], [2.951, 1.852, 23.603], [6.982, 8.855, 19.858], [1.655, 3.602, 23.977], [9.673, 8.845, 22.214], [1.719, 8.797, 19.947], [5.89, 1.688, 18.361], [10.79, 7.097, 22.506], [10.786, 3.597, 22.502], [1.702, 8.84, 22.024], [8.201, 5.346, 23.604], [4.069, -0.176, 16.568], [9.767, 6.985, 18.641], [4.103, 7.104, 24.034], [4.495, 3.488, 18.651], [5.778, 7.035, 20.332], [8.242, 0.058, 20.207], [5.716, 0.102, 20.39], [6.95, 8.843, 22.02], [6.909, 7.097, 23.977], [8.521, 9.159, 16.261], [3.331, 5.058, 18.258], [6.905, 3.6, 23.975], [2.951, 5.352, 23.607], [11.039, 0.149, 20.414], [1.698, 1.846, 22.019], [0.584, 3.64, 20.24], [10.088, 3.623, 18.366], [6.949, 5.347, 22.019], [11.025, 7.039, 20.395], [1.699, 5.346, 22.021], [2.937, 7.292, 19.492], [3.325, 1.913, 18.375], [4.097, 0.103, 24.026], [9.67, 1.844, 22.211], [6.045, 5.142, 17.93], [1.66, 7.096, 23.982], [1.655, 0.102, 23.976], [0.666, 5.48, 18.307], [7.002, 5.519, 19.856], [2.976, -0.153, 19.708], [10.787, 0.096, 22.502], [3.951, 3.094, 12.523], [6.341, 0.863, 11.516], [0.353, 5.953, 14.006], [4.935, 1.095, 15.096], [9.258, 7.207, 16.673], [2.29, 8.711, 14.86], [9.307, 0.495, 16.797], [9.796, 0.16, 12.233], [1.683, 4.338, 15.185], [4.34, 7.072, 17.629], [9.072, 2.087, 15.244], [9.791, 9.452, 14.665], [8.421, 5.853, 15.059], [5.315, 4.864, 12.929], [8.308, 9.096, 18.251]]}, "run_times": ["melt and quench of 2 cells with the learned potential PET-MAD, 64 runs (159 atoms): 3,173 to 6,071 s each on 4 vCPUs (AMD EPYC).", "r²SCAN relaxation, 127 runs (159 atoms): 117 to 1,198 s each on 16 vCPUs (AMD EPYC, Intel Xeon).", "HSE06 single point, 4 runs (159 atoms): 474 to 796 s each on 16 vCPUs (AMD EPYC, Intel Xeon)."]}